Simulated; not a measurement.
{"formula": "NbCoCuAl", "space_group": "F-43m", "property": "optical response and colour of a metal", "method": {"name": "r²SCAN", "program": "dft", "known_error": "In our tests on 21 metals, its reflectance near 633 nm missed the measured one by 4 percentage points in the median, but by 19 to 28 in copper, TiN and AuAl₂, and in an earlier test by 38 in VN."}, "notes": ["The spectrum is that of independent particles, without local fields or spin–orbit coupling. The free electrons' damping isn't calculated, but taken as 0.1 eV. The transitions between bands are smeared by 0.1 eV, and their lifetimes, which would smooth peaks and dips, are left out.", "A reflectance is a flat surface's at normal incidence, and the colour is that of its mirror reflection in daylight. They and ε are means over polarisations. The film is free-standing and has that mean ε, and the sunlight is AM1.5G. The sphere is far smaller than the wavelength, and a value for a range is a mean over photon energy. The dip is the lowest clear local minimum from 390 to 750 nm, and its place is only rough.", "The remaining notes are on the crystal's structure and ground state.", "r²SCAN puts the magnetic metals Cr, Fe and Co too low in energy beside many of their compounds, so one that has been made can seem unstable, most of all where that element is among its competing phases."], "caution": "Some of these results are doubtful; see the notes after them.", "structure": {"cell": {"a": 5.989}, "sites": [["Nb", "4a", 0, 0, 0], ["Co", "4c", 0.25, 0.25, 0.25], ["Cu", "4d", 0.75, 0.75, 0.75], ["Al", "4b", 0.5, 0.5, 0.5]], "relaxed_in": "r²SCAN", "starting_structure": "a calculated one from the Open Quantum Materials Database"}, "values": {"unscreened_plasma_energy_of_free_electrons_eV": null, "lowest_plasmon_eV": null, "interband_onset_eV": null, "reflectance_percent": {"450 nm": 49, "550 nm": 51, "633 nm": 58, "650 nm": 58}, "permittivity_at_633_nm": {"ε1": -0.04, "ε2": 25}, "dip_in_reflectance": {"wavelength_nm": 390, "reflectance_percent": 47}, "interband_ε2": {"0.5 eV": 46, "0.75 eV": 29, "1 eV": 52, "1.25 eV": 49, "1.5 eV": 36, "2 eV": 24, "3 eV": 17, "5 eV": 9.9}, "plasmonic_quality_−ε1/ε2_at_633_nm": 0.0, "colour_CIELAB": {"L*": 77, "a*": 4, "b*": 3, "C*": 5}, "sunlight_absorbed_by_an_opaque_piece_percent": 43, "daylight_through_a_10_nm_film_percent": 23, "width_of_hyperbolic_range_eV": null, "absorption_of_a_small_sphere_in_water_um2_per_um3": {"400 to 700 nm": 12, "700 to 1350 nm": 3.3}, "mean_interband_ε2_from_800_to_2500_nm": 42}, "ground_state": {"method": "r²SCAN", "program": "dft", "energy_above_hull_meV_per_atom": 110, "magnetic_order": "antiferromagnetic"}, "notes_on_the_results": {"notes": ["In this method it is a semimetal, whose few free carriers depend on how the Fermi level is smeared. Their plasma energy comes out about 0.9 eV, which is too rough to count as a value, and the plasmon gets none either.", "Up to 8 eV, the mean ε₂ of the transitions between bands has local peaks of 45 at 0.5 eV, 50 at 1.1 eV and 8.7 at 6.6 eV. It is already over 1 at 0.3 eV, the lowest energy that is looked at, so no onset is given.", "At 633 nm, by axis, ε is −1.5 + 25i at 55° from c, 0.69 + 26i at 45° from b and 0.69 + 26i at 35° from a.", "The absorption of a small sphere of it in water has no strong, clear peak between 0.5 and 5 eV, but rises to 54 μm² per μm³ by 5 eV. The sphere's plasmon needs ε₁ near −3.5 and a small ε₂.", "From 1.46 eV to 1.55 eV, ε₁ is negative for one polarisation and positive for another, and that is the widest of several such stretches. But to count as hyperbolic it has to be larger in size than ε₂ in both, and no such range is 0.05 eV wide. Within that stretch it comes nearest at 1.52 eV, where ε is −1.0 + 35i at 45° from b and 1.7 + 32i at 55° from c.", "r²SCAN puts the filled d bands of Cu too high, so any transitions from them begin too low, in a true metal by some tenths of an eV. These are the figures of the magnetic order that is given, and can change much with that order. The plasma energy and colour can be far off if the moments are false. Its magnetic order, with its orbitals, has less symmetry than the structure, and so adds to any difference between polarisations. Domains, or warmth, would average that part out.", "The order of its spins splits polarisations that the structure makes alike, so its contrast between polarisations and any hyperbolic range may owe something to that order, and aren't given as values.", "The remaining notes are on the crystal's structure and ground state.", "Only some starts reach its moments, and DFT often gives such a metal moments that the real one lacks, so this one's may not be real.", "In its magnetic order, a distortion shifts atoms by up to 0.01 Å, which is averaged out in the structure that is given."]}, "run_times": {"this_property": ["r²SCAN single point with independent-particle optics (8 atoms, 864 k-points, 108 bands, k·p interpolation between the k-points, spin-polarised): 2.9 min on 4 vCPUs (AMD EPYC)."]}}